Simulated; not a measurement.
{"formula": "La2MgAl", "space_group": "Imm2", "property": "optical response and colour of a metal", "method": {"name": "r²SCAN", "program": "dft", "known_error": "In our tests on 21 metals, its reflectance near 633 nm missed the measured one by 4 percentage points in the median, but by 19 to 28 in copper, TiN and AuAl₂, and in an earlier test by 38 in VN."}, "notes": ["The spectrum is that of independent particles, without local fields or spin–orbit coupling. The free electrons' damping isn't calculated, but taken as 0.1 eV. The transitions between bands are smeared by 0.1 eV, and their lifetimes, which would smooth peaks and dips, are left out.", "A reflectance is a flat surface's at normal incidence, and the colour is that of its mirror reflection in daylight. They and ε are means over polarisations. The film is free-standing and has that mean ε, and the sunlight is AM1.5G. The sphere is far smaller than the wavelength, and a value for a range is a mean over photon energy.", "These are the figures of the magnetic order that is given, and can change much with that order. The plasma energy and colour can be far off if the moments are false. r²SCAN misplaces the f levels of La, so the transitions from or to them are unreliable.", "The lowest plasmon is taken as the first energy at which ε₁ rises through zero with an ε₂ under 2, or under 5 if that zero is sharp. The strongest peak of energy loss can lie far higher. Over 8 eV ε₁ often grazes zero, so the plasmon can be many eV wide, and another zero could have counted. Its energy hasn't been tested against measurement."], "caution": "The crystal's structure or ground state is in some doubt; see the notes after the results.", "values": {"unscreened_plasma_energy_of_free_electrons_eV": 3.4, "least_unscreened_plasma_energy_over_polarisations_eV": 2.66, "polarisation_of_plasmon_and_onset": "along a", "lowest_plasmon_eV": 11.42, "interband_onset_eV": null, "reflectance_percent": {"450 nm": 58, "550 nm": 64, "633 nm": 66, "650 nm": 65}, "permittivity_at_633_nm": {"ε1": -9.6, "ε2": 25}, "interband_ε2": {"0.5 eV": 72, "0.75 eV": 57, "1 eV": 37, "1.25 eV": 34, "1.5 eV": 28, "2 eV": 23, "3 eV": 11, "5 eV": 5.5}, "plasmonic_quality_−ε1/ε2_at_633_nm": 0.39, "colour_CIELAB": {"L*": 84, "a*": 0, "b*": 5, "C*": 5}, "sunlight_absorbed_by_an_opaque_piece_percent": 36, "daylight_through_a_10_nm_film_percent": 22, "width_of_hyperbolic_range_eV": 0.0, "absorption_of_a_small_sphere_in_water_um2_per_um3": {"400 to 700 nm": 17, "700 to 1350 nm": 4.3}, "mean_interband_ε2_from_800_to_2500_nm": 44}, "structure": {"cell": {"a": 3.898, "b": 5.387, "c": 10.924}, "sites": [["La", "2a", 0, 0, 0], ["La", "2b", 0, 0.5, 0.2225], ["Mg", "2a", 0, 0, 0.4454], ["Al", "2b", 0, 0.5, 0.7606]], "relaxed_in": "r²SCAN", "starting_structure": "a calculated one from the Alexandria database"}, "ground_state": {"method": "r²SCAN", "program": "dft", "energy_above_hull_meV_per_atom": 66, "magnetic_order": "ferromagnetic", "kind_of_order_is_decided_in_this_method": false}, "notes_on_the_results": {"notes": ["The free electrons' plasma energy is 3.40 eV (4.0 along a, 2.7 along b and 3.4 along c). The plasmon is given for light polarised along a, where the crystal conducts best. With the transitions between bands, the lowest plasmon lies at 11.42 eV, where that polarisation's ε₁ rises through zero and ε₂, with the free electrons' part, is 0.26.", "For light polarised along a, the ε₂ of the transitions between bands is already over 1 at 0.3 eV, the lowest energy that is looked at, so no onset is given. A clear window, in which it stays under 1 just above the plasmon, is looked for only where the plasmon lies under 5 eV.", "At 633 nm, depending on the polarisation, it reflects 66% along a, 63% along b and 69% along c, a contrast of 6 points.", "The absorption of a small sphere of it in water has no strong, clear peak between 0.5 and 5 eV, but rises to 100 μm² per μm³ by 5 eV. The sphere's plasmon needs ε₁ near −3.5 and a small ε₂.", "From 0.79 eV to 1.84 eV, ε₁ is negative for one polarisation and positive for another, and that is the widest of several such stretches. But to count as hyperbolic it has to be larger in size than ε₂ in both, and no such range is 0.05 eV wide. Within that stretch it comes nearest at 1.06 eV, where ε is −11 + 32i along a, 10 + 28i along b and −17 + 46i along c.", "The remaining notes are on the crystal's structure and ground state.", "Another structure of this formula, one from the Materials Project in space group Fm-3m, lies 42 meV per atom below the crystal.", "The magnetic order is undecided, since a rougher run with opposed spins, which are slight within the atomic spheres, ended near or below parallel spins and wasn't followed up. DFT often gives a metal weak moments that the real one lacks, so this one's may not be real."]}, "run_times": {"this_property": ["r²SCAN single point with independent-particle optics (4 atoms, 1,728 k-points, 864-point k-mesh for the optics, 75 bands, k·p interpolation between the k-points, spin-polarised): 2.5 min on 16 vCPUs (Intel Xeon)."]}}